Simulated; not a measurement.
{"formula": "SrRh4Ga6", "space_group": "P-6m2", "property": "optical response and colour of a metal", "method": {"name": "r²SCAN", "program": "dft", "known_error": "In our tests on 21 metals, its reflectance near 633 nm missed the measured one by 4 percentage points in the median, but by 19 to 28 in copper, TiN and AuAl₂, and in an earlier test by 38 in VN."}, "notes": ["The spectrum is that of independent particles, without local fields or spin–orbit coupling. The free electrons' damping isn't calculated, but taken as 0.1 eV. The transitions between bands are smeared by 0.1 eV, and their lifetimes, which would smooth peaks and dips, are left out.", "A reflectance is a flat surface's at normal incidence, and the colour is that of its mirror reflection in daylight. They and ε are means over polarisations. The film is free-standing and has that mean ε, and the sunlight is AM1.5G. The sphere is far smaller than the wavelength, and a value for a range is a mean over photon energy.", "The lowest plasmon is taken as the first energy at which ε₁ rises through zero with an ε₂ under 2, or under 5 if that zero is sharp. The strongest peak of energy loss can lie far higher. Over 8 eV ε₁ often grazes zero, so the plasmon can be many eV wide, and another zero could have counted. Its energy hasn't been tested against measurement."], "values": {"unscreened_plasma_energy_of_free_electrons_eV": 4.17, "least_unscreened_plasma_energy_over_polarisations_eV": 3.28, "polarisation_of_plasmon_and_onset": "along c", "lowest_plasmon_eV": 14.46, "interband_onset_eV": null, "reflectance_percent": {"450 nm": 59, "550 nm": 60, "633 nm": 64, "650 nm": 64}, "permittivity_at_633_nm": {"ε1": -8.8, "ε2": 19}, "interband_ε2": {"0.5 eV": 115, "0.75 eV": 69, "1 eV": 57, "1.25 eV": 37, "1.5 eV": 23, "2 eV": 18, "3 eV": 9.6, "5 eV": 6.5}, "plasmonic_quality_−ε1/ε2_at_633_nm": 0.47, "colour_CIELAB": {"L*": 82, "a*": 2, "b*": 3, "C*": 3}, "sunlight_absorbed_by_an_opaque_piece_percent": 32, "daylight_through_a_10_nm_film_percent": 26, "width_of_hyperbolic_range_eV": 0.0, "absorption_of_a_small_sphere_in_water_um2_per_um3": {"400 to 700 nm": 19, "700 to 1350 nm": 3.9}, "mean_interband_ε2_from_800_to_2500_nm": 55}, "structure": {"cell": {"a": 7.358, "c": 3.904}, "sites": [["Sr", "1a", 0, 0, 0], ["Rh", "1c", "1/3", "2/3", 0], ["Rh", "3k", 0.7943, 0.2057, 0.5], ["Ga", "3j", 0.5336, 0.4664, 0], ["Ga", "3k", 0.197, 0.803, 0.5]], "relaxed_in": "r²SCAN", "starting_structure": "a calculated one from the Alexandria database"}, "ground_state": {"method": "r²SCAN", "program": "dft", "energy_above_hull_meV_per_atom": 108, "magnetic_order": "none"}, "notes_on_the_results": {"notes": ["The free electrons' plasma energy is 4.17 eV (3.3 across c and 5.5 along c). The plasmon is given for light polarised along c, where the crystal conducts best. That polarisation's ε₁ first rises through zero at 5.24 eV, but with an ε₂ of 5.4 that is too damped to count as a plasmon. The lowest zero that is sharp, or has little loss, is the plasmon at 14.46 eV.", "For light polarised along c, the ε₂ of the transitions between bands is already over 1 at 0.3 eV, the lowest energy that is looked at, so no onset is given. A clear window, in which it stays under 1 just above the plasmon, is looked for only where the plasmon lies under 5 eV.", "At 633 nm, by axis, ε is −6.5 + 21i across c and −13 + 13i along c. Depending on the polarisation, it reflects 61% across c and 71% along c, a contrast of 10 points.", "The absorption of a small sphere of it in water has no strong, clear peak between 0.5 and 5 eV, but rises to 61 μm² per μm³ by 5 eV. The sphere's plasmon needs ε₁ near −3.5 and a small ε₂.", "From 5.38 eV to 6.42 eV, ε₁ is negative for one polarisation and positive for another, and that is the widest of several such stretches. But to count as hyperbolic it has to be larger in size than ε₂ in both, and no such range is 0.05 eV wide. Within that stretch it comes nearest at 5.76 eV, where ε is −0.67 + 6.7i across c and 1.4 + 5.8i along c."]}, "run_times": {"this_property": ["r²SCAN single point with independent-particle optics (11 atoms, 396 k-points, 163 bands, k·p interpolation between the k-points): 66 s on 4 vCPUs (AMD EPYC)."]}}